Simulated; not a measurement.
{"fragment": "CO", "formula": "CO", "face": "ε-TaN(10-11)", "about": "Part of a network of reactions for the thermal atomic layer deposition of TaN on itself. The slab was cut from the crystal at rev-vdW-DF2's lattice (a = 5.210, c = 2.913 Å), and is 9.2 Å thick, with its lowest 58% of atoms held and N outermost. In rev-vdW-DF2 it had the lowest surface energy of 12 endings with the film's own formula, of 4 low-index faces that aren't polar, each in its smallest cell. In rev-vdW-DF2's tests of this slab with Cl, CO and an adatom, a finer k-mesh than the energies' moved an energy of adsorption by up to 0.02 eV (0.7%), a wider cell (where the site was the same) by 0.006 eV (0.3%), and more held layers by 0.03 eV (1.1%), where the percentages are of those energies' mean size. Vibrations are taken on a rigid slab, so by the reduced mass the stretch of a bond to one of its N, other than H's, can be a quarter or more too low. The film is taken to be this form of the crystal, though it may grow in another, or be amorphous.", "method": "Plane-wave PAW DFT. rev-vdW-DF2 made the structures and vibrations, from starts that learned potentials proposed, and r²SCAN+rVV10, optB88-vdW and RPBE are single points on those structures. optB88-vdW is close kin to rev-vdW-DF2, so their agreement shows little, and RPBE has no dispersion, so it binds large fragments too weakly. A star marks what is adsorbed. Each fragment is alone in its cell on a clean face, where a film that grows is crowded and rough. Energies are electronic, with no zero-point energy unless they say so. The slab is Ta48N48, with its lowest 56 atoms held, in a cell of 1.12 nm² by 25 Å, with a dipole correction. Its k-mesh is 2×2 shifted for structures and 3×3 shifted for energies, which are extrapolated from a Gaussian smearing of 0.2 eV. Each energy had a search for lower electronic states. rev-vdW-DF2's also tested for a magnet, and the other methods have spin only where it found one. Free molecules and solids were relaxed in rev-vdW-DF2 too, in cells and meshes of their own, and each method has one cutoff for them and the slab. Atoms count as bonded within 1.22 times the sum of their covalent radii plus 0.1 Å, and hollows of different stacking aren't told apart. Wavenumbers are with the slab held still, so by the reduced mass the stretch of a bond to one of its atoms is too low, by up to about half where that atom is much the lighter.", "search": "The learned potential PET-MAD relaxed 40 starts, which were made by docking it at random sites. It then tried 16 changes to the lowest. Another learned potential relaxed 48 more starts. DFT relaxed 5 of the proposed structures.", "known_errors": ["Against 9 binding energies of H, O and small molecules on Ru, Rh and Ir, derived from measurements, the mean absolute error was 0.33 eV (29% of the mean size) in rev-vdW-DF2, 0.49 (43%) in r²SCAN+rVV10, 0.33 (29%) in optB88-vdW and 0.29 (25%) in RPBE. In rev-vdW-DF2, all of them were too strong. RPBE's error is mostly that of NH₃ and two alkanes, which it binds too weakly or not at all. In rev-vdW-DF2, 7 differences between them of over 0.2 eV (0.61 on average) were 25% off, and 100% had the right sign. So rev-vdW-DF2 missed our pass mark (0.2 eV and 25%, with differences under 50% off and 85% right in sign). Trends between faces are barely tested. No measured case had a halogen, a precursor or a large ligand, or was on Mo or a compound.", "A random 75 early fragments were searched again, about three times as hard and from another seed. In rev-vdW-DF2 that found a state over 0.1 eV lower (3% of a mean formation energy) in 6 of them, by at most 0.8 eV. The larger ones among them had had about 50 to 65 starts on PET-MAD, where later ones have 112."], "first_starts_that_became_something_else_on_PET-MAD": {"C* + O*": 1}, "adsorption_energy_eV": {"reaction": "CO(g) → CO*", "rev-vdW-DF2": -1.96, "r²SCAN+rVV10": -2.15, "optB88-vdW": -1.94, "RPBE": -1.22, "range": "0.93 eV, 51% of their mean size (0.21 eV without RPBE)", "signs": "agree"}, "formation_energy_eV": {"reaction": "CH4(g) + H2O(g) → CO* + 3 H2(g)", "rev-vdW-DF2": 0.79, "r²SCAN+rVV10": 0.92, "optB88-vdW": 0.7, "RPBE": 1.5, "range": "0.80 eV, 82% of their mean size (0.22 eV without RPBE)", "signs": "agree"}, "desorption": {"about": "Whole, by detailed balance with an ideal gas, assuming that every collision sticks with no barrier, on 15 sites a nm². It may react sooner. The adsorbate's atoms vibrate harmonically on a rigid slab, with imaginary modes and those under 50 cm⁻¹ raised to that, which understates the entropy of what is loosely bound.", "°C": [200, 300, 400], "rev-vdW-DF2_zero_point_change_on_adsorbing_eV": 0.06, "free_energy_of_adsorption_at_10_Pa_eV": {"rev-vdW-DF2": [-0.72, -0.46, -0.21], "r²SCAN+rVV10": [-0.91, -0.66, -0.4], "optB88-vdW": [-0.69, -0.44, -0.18], "RPBE": [0.02, 0.28, 0.53]}, "log10_rate_constant_per_s": {"rev-vdW-DF2": [-3.5, 0.1, 2.5], "r²SCAN+rVV10": [-5.5, -1.6, 1.1], "optB88-vdW": [-3.2, 0.3, 2.7], "RPBE": [4.4, 6.6, 8.1], "range": [9.9, 8.2, 7.0], "range_without_RPBE": [2.3, 1.9, 1.6]}}, "in_rev-vdW-DF2": {"bonded": "C to 3 Ta; O to 2 Ta", "bonds_to_the_slab_Å": {"C1–Ta(s)": [2.05, 2.52, 2.55], "O2–Ta(s)": [2.15, 2.17]}, "own_bonds_Å": {"C1–O2": 1.35}, "bader_charge_e": -1.41, "bader_charges_e": {"C1": -0.27, "O2": -1.15}, "work_function_eV": {"clean": 4.28, "with_it": 4.53}, "d_band_centre_of_the_bonded_atoms_when_clean_eV": 0.94, "largest_move_of_a_slab_atom_Å": 0.19, "wavenumbers_cm-1": "253 317 427 438 510 1089", "poses_and_their_eV_above_it_on_the_structures_mesh": [["C to 3 Ta; O to 2 Ta", 0.0], ["C to 3 Ta; O to 2 Ta", 0.03], ["C to 3 Ta; O to 2 Ta", 0.05], ["C to 1 Ta", 0.09], ["C to 2 Ta; O to 1 Ta", 0.11]], "structure_Å": "C1 0.00 0.00 0.54; O2 1.19 0.62 0.64; Ta(s) 1.78 -0.31 -1.22; Ta(s) -1.58 -0.28 -0.73; Ta(s) 0.47 2.27 -0.52"}, "run_times": ["a search for a fragment's poses with the learned potential PET-MAD (98 atoms): 183 s on 16 vCPUs (AMD EPYC).", "relaxations with a learned potential, and not DFT (98 atoms): 10 s on one shared H100.", "rev-vdW-DF2 relaxation of a slab, 6 runs (96 to 98 atoms): 72 to 614 s each on 16 vCPUs (AMD EPYC, Intel Xeon).", "rev-vdW-DF2 single point on a slab, with a search for lower electronic states, 3 runs (96 to 98 atoms): 51 to 1,028 s each on 16 vCPUs (AMD EPYC, Intel Xeon).", "r²SCAN+rVV10 single point on a slab, with a search for lower electronic states, 2 runs (96 to 98 atoms): 318 to 514 s each on 16 vCPUs (Intel Xeon).", "optB88-vdW single point on a slab, with a search for lower electronic states, 2 runs (96 to 98 atoms): 78 to 144 s each on 16 vCPUs (AMD EPYC).", "RPBE single point on a slab, with a search for lower electronic states, 2 runs (96 to 98 atoms): 104 to 153 s each on 16 vCPUs (AMD EPYC, Intel Xeon).", "rev-vdW-DF2 force constants of an adsorbate by finite differences in the DFT code (98 atoms): 368 s on 16 vCPUs (AMD EPYC)."]}